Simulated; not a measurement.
{"formula": "AgCoF6", "space_group": "P-1", "property": "surface energy and band edges", "of": {"face": "(1 2 -1)", "termination": "0.5 F (out of AgCoF2), with 0.5 F (out of 2 F) at 0.27 Å, 0.5 F (out of 2 F) at 1.50 Å, half a plane of AgCoF2 at 1.74 Å, 1.5 F (out of 2 F) at 2.01 Å, 1.5 F (out of 2 F) at 3.23 Å, AgCoF1.5 (out of AgCoF2) at 3.48 Å and 2 F at 3.74 Å beneath it as cut"}, "method": {"name": "r²SCAN+U+rVV10 (U = 2.3 eV on Co) on a slab", "program": "dft", "known_error": "Magnets with a gap are untested, and on ten faces of other crystals ionisation energies were on average 0.8 eV too low in r²SCAN and 0.4 eV off in HSE06, and up to 1.7 and 1.1 too low. No slab in those tests had a U."}, "notes": ["The slab was started in the crystal's magnetic order, and no other was tried at the face.", "The moments are sizes, for each element's outermost atoms, however deep those lie. Each is within a sphere whose radius is about 0.4 of its atom's shortest bond, so a change in that bond at the face changes the value by that alone.", "The cut isn't flat, but goes round some atoms.", "The cut breaks 6.9 Ag–F (2.48 Å) and 3.5 Co–F (2.00 Å) bonds per nm², for the two new faces together.", "In the slab's middle, the orbitals that have a U started from the crystal's own filling. Near its faces they went on from a thinner slab's, which had started from that too. The free atoms were slightly shaken. The outer ions' other fillings weren't searched, and one may lie lower.", "The slab is bare and stoichiometric. A learned potential (PET-OMat) chose its cut and starting positions, from which r²SCAN+U+rVV10 relaxed it, with its middle held. A reconstruction may have been missed.", "The remaining notes are on the crystal's structure and ground state.", "In our tests on five chlorides and bromides, the gap in r²SCAN with a U was up to 1.5 eV too narrow. We have tested no fluoride, whose gap may be several eV too narrow.", "r²SCAN+U+rVV10 can choose the wrong magnetic order, or give one to a crystal that really has none."], "structure": {"cell": {"a": 4.846, "b": 4.898, "c": 5.343, "alpha": 64.71, "beta": 89.09, "gamma": 63.6}, "sites": [["Ag", "1a", 0, 0, 0], ["Co", "1f", 0.5, 0, 0.5], ["F", "2i", 0.1056, 0.1456, 0.2536], ["F", "2i", 0.2424, 0.1749, 0.7477], ["F", "2i", 0.456, 0.4161, 0.2861]], "relaxed_in": "r²SCAN+U+rVV10 (U = 2.3 eV on Co)", "starting_structure": "a calculated one, made by putting other elements into a structure from the Materials Project or the Crystallography Open Database and relaxing it with the learned potential PET-OMat", "slab": {"atoms": 160, "thickness_A": 17.4, "surface_cell": {"a": 7.27, "b": 15.86, "gamma": 89.6}}}, "values": {"surface_energy_J_per_m2": 0.47, "ionisation_energy_eV": 9.61, "electron_affinity_eV": 8.74, "gap_at_face_eV": 0.87, "tensile_surface_stress_averaged_over_directions_N_per_m": 0.0, "outer_atoms_move_out_from_slab_middle_A": {"F": -0.07}, "moment_within_spheres_of_topmost_atoms_μB": {"Co": 2.89}, "their_moment_within_spheres_in_the_crystal_μB": {"Co": 2.97}}, "ground_state": {"method": "r²SCAN+U+rVV10", "program": "dft", "energy_above_hull_meV_per_atom": 14, "magnetic_order": "antiferromagnetic"}, "notes_on_the_results": {"notes": ["A calculation of the band edges in HSE06 failed."]}, "run_times": {"this_property": ["The learned potential PET-OMat, first guess at the structure, which DFT may not use (16 atoms): 11 s on 4 vCPUs (AMD EPYC).", "The learned potential PET-OMat, screening and relaxations of candidate slabs, 6 runs: from 8 s (at most 96 atoms) to 8.5 min (at most 96 atoms, 13 faces) on 16 vCPUs, summing to 19 min.", "r²SCAN+U+rVV10 relaxation in a fixed cell, 10 runs (spin-polarised): from 47 s (16 atoms, 160 k-points, 5 steps) to 16 min (160 atoms, 8 k-points, cell with vacuum, 7 steps) on 16 vCPUs (AMD EPYC), summing to 64 min.", "r²SCAN+U+rVV10 relaxation in a fixed cell (160 atoms, 8 k-points, spin-polarised, cell with vacuum, 7 steps): 8.0 min on 32 vCPUs (AMD EPYC).", "r²SCAN+U+rVV10 single point, 13 runs (spin-polarised): from 12 s (16 atoms, 160 k-points) to 8.1 min (160 atoms, 8 k-points, cell with vacuum) on 16 vCPUs (AMD EPYC), summing to 35 min.", "r²SCAN+U+rVV10 single point with band energies, 6 runs (spin-polarised): from 9 s (16 atoms, 40 k-points, bands at 1 k-point) to 18 min (160 atoms, 8 k-points, bands at 17 k-points, cell with vacuum) on 16 vCPUs (AMD EPYC), summing to 52 min.", "HSE06 single point with band energies (16 atoms, 40 k-points, bands at 5 k-points, spin-polarised): 35 s on 16 vCPUs (AMD EPYC).", "HSE06 single point, unfinished (48 atoms, 9 k-points, spin-polarised, cell with vacuum): 20 h on 16 vCPUs (AMD EPYC).", "HSE06 single point, with its SCF unconverged (112 atoms, 6 k-points, spin-polarised, cell with vacuum): 1.8 h on 32 vCPUs (Intel Xeon).", "HSE06 single point, out of memory (112 atoms, 6 k-points, spin-polarised, cell with vacuum): 78 s on 16 vCPUs (AMD EPYC).", "Together these used 428 vCPU-hours.", "These runs were for 4 cuts of its faces together."]}}